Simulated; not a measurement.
{"formula": "ZnIn2S4", "space_group": "R3m", "property": "piezoelectric response", "method": {"name": "r²SCAN+rVV10, from the Berry phases and stresses of strained cells, the Born charges and the vibrations at Γ, at 0 K, with the response to a field in r²SCAN", "program": "dft", "known_error": "In our tests of r²SCAN on three crystals like wurtzite, d₃₃ was 2 to 20% from the measured one, and a soft crystal's coefficients, or those whose electrons' and atoms' parts largely cancel, can be much further off."}, "notes": ["The coefficients are the independent ones of one domain, in Voigt's notation, with x along a and y in the plane of a and b. e is for a held strain, and d for a free crystal. Both change sign in the inverted crystal.", "The remaining notes are on the crystal's structure and ground state.", "A real form can lie above another if it is made at high pressure or temperature. DFT can also misrank two forms, as r²SCAN puts rutile above anatase, and hcp Co above bcc."], "caution": "Some of these results are doubtful; see the notes after them.", "structure": {"cell": {"a": 3.875, "c": 73.333}, "sites": [["Zn", "3a", 0, 0, 0], ["Zn", "3a", 0, 0, 0.1668], ["In", "3a", 0, 0, 0.2814], ["In", "3a", 0, 0, 0.448], ["In", "3a", 0, 0, 0.5606], ["In", "3a", 0, 0, 0.7272], ["S", "3a", 0, 0, 0.0461], ["S", "3a", 0, 0, 0.1317], ["S", "3a", 0, 0, 0.2129], ["S", "3a", 0, 0, 0.5071], ["S", "3a", 0, 0, 0.5939], ["S", "3a", 0, 0, 0.6737], ["S", "3a", 0, 0, 0.7605], ["S", "3a", 0, 0, 0.9652]], "relaxed_in": "r²SCAN+rVV10", "starting_structure": "a measured one from the Crystallography Open Database"}, "values": {"largest_longitudinal_e_C_per_m2": 1.08, "largest_longitudinal_d_pC_per_N": 17.7, "largest_shear_d_pC_per_N": 14.4, "size_of_hydrostatic_d_pC_per_N": 15.4, "largest_longitudinal_g_mV_m_per_N": 141, "largest_thickness_coupling_k2_percent": 14.3, "largest_shear_thickness_coupling_k2_percent": 5.4, "largest_clamped_film_e31f_C_per_m2": 0.2, "largest_harvesting_figure_GPa": 0.39, "e_C_per_m2": {"e15": 0.05, "e22": -0.05, "e31": 0.33, "e33": 1.08}, "d_pC_per_N": {"d15": 4.5, "d22": -1.1, "d31": -1.1, "d33": 17.7}, "elastic_constants_GPa": {"C11": 110, "C12": 48.6, "C13": 28.7, "C33": 64.5, "C44": 12.5, "C14": -3.6}}, "ground_state": {"method": "r²SCAN+rVV10", "program": "dft", "energy_above_hull_meV_per_atom": 78, "magnetic_order": "none"}, "notes_on_the_results": {"notes": ["The longitudinal e is largest in size along c, at +1.08 C/m². Of that, +0.20 comes from the electrons with the atoms held, and +0.88 from the atoms' shifts.", "A plate's most nearly longitudinal thickness vibration has a coupling k² of up to 14.3%, with the plate's normal along c. Along it, the static permittivity with the cell held is 12.2, and the stiffness against stretching is 65 GPa. A shear thickness vibration's k² is up to 5.4%, with the normal along (x, y, z) = (0.00, 0.68, 0.73). Its motion is along (x, y, z) = (0.00, −0.57, 0.82), with an e of 0.40 C/m² in size and a stiffness at zero field of 26.3 GPa. The static permittivity along that normal is 12.0.", "In a film that its substrate holds in the plane, the transverse coefficient e₃₁,f, which is the charge on its faces for a stretch in the plane, is up to 0.20 C/m² in size, with the film's normal along (x, y, z) = (0.00, 0.90, 0.43). With that normal, e₃₁,f is +0.20 C/m² for a stretch along (x, y, z) = (0.00, −0.43, 0.90), against +0.13 for one across that. Of the +0.20, −0.06 comes from the electrons with the atoms held, and +0.26 from the atoms' shifts, to which the vibration at 289 cm⁻¹ (80% S and 20% In, by kinetic energy) gives +0.16. The harvesting figure e₃₁,f²/ε is up to 0.39 GPa, with the normal along (x, y, z) = (0.00, 0.91, 0.42), where the film's relative permittivity is 12.2.", "In size, the largest longitudinal d is 17.7 pC/N, along c. The largest voltage coefficient g of a plate with electrodes on its faces, which is d over the free crystal's permittivity, both along its normal, is 141 mV m/N, along c. The largest shear coefficient of any cut is 14.4 pC/N in size, with the field along (x, y, z) = (0.00, 0.64, 0.77), and the shear in a plane that contains the field. The hydrostatic coefficient, which is the polarisation that an equal pressure on all sides gives, is 15.4 pC/N in size. For a field along the polar axis, in whichever sense gives the larger result, the least of the three principal strain coefficients is −1.1 pC/N.", "The lowest vibration at Γ, at 20 cm⁻¹, is too near zero to tell whether the crystal would distort.", "The remaining notes are on the crystal's structure and ground state.", "The crystal's relaxation moved far from the starting structure.", "The crystal lies 78 meV per atom above another structure of this formula, one from the Materials Project in space group Fd-3m.", "At its size, the gap in r²SCAN+rVV10 is typically 20 to 40% too narrow, by our tests, and can be under half the real one."]}, "run_times": {"this_property": ["r²SCAN+rVV10 finite-difference Γ-point phonons with their ground state (14 atoms, 169 k-points): 5.3 min on 16 vCPUs (Intel Xeon).", "r²SCAN DFPT permittivity and Born charges with their ground state (14 atoms, 169 k-points, further k-points of its own for the field's response): 4.9 min on 4 vCPUs (Intel Xeon 6975P-C).", "r²SCAN+rVV10 single point with Berry-phase polarisation, 4 runs (14 atoms, 12×12×12 k-mesh): 3.8 to 8.6 min each on 16 vCPUs, summing to 23 min.", "r²SCAN+rVV10 single point with Berry-phase polarisation (14 atoms, 12×12×12 k-mesh): 43 s on one H100 GPU.", "Together these used 8.0 vCPU-hours and 43 s of an H100."]}}